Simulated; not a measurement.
{"formula": "Ba5La", "space_group": "Cm", "property": "plasma frequency and Fermi velocity", "method": {"name": "r²SCAN", "program": "The DFT code and BoltzTraP2 26.3.1", "known_error": "In our tests on 28 metals, its plasma frequencies missed the measured ones by 13% in the median and were mostly too high, most of all in the magnets Fe and FeSn, at 1.7 and 2.6 times the measured."}, "notes": ["BoltzTraP2 interpolated the bands from 427 irreducible k-points. The sums over the Fermi surface are at 300 K, without spin–orbit coupling. The plasma frequency is Drude's, unscreened. All electrons are taken to have one mean free path λ, which isn't calculated. Correlations that make electrons heavier are left out.", "These are the figures of the magnetic order that is given, and can change much with that order."], "caution": "The crystal's structure or ground state is in some doubt; see the notes after the results.", "structure": {"cell": {"a": 16.098, "b": 4.519, "c": 10.286, "beta": 105.15}, "sites": [["Ba", "2a", 0, 0, 0], ["Ba", "2a", 0.0386, 0, 0.5981], ["Ba", "2a", 0.3181, 0, 0.6898], ["Ba", "2a", 0.3629, 0, 0.2402], ["Ba", "2a", 0.6622, 0, 0.3334], ["La", "2a", 0.7009, 0, 0.9326]], "relaxed_in": "r²SCAN", "starting_structure": "a calculated one from the Alexandria database"}, "values": {"plasma_frequency_eV": 1.71, "rms_fermi_velocity_1e5_m_per_s": 2.96, "resistivity_times_mean_free_path_1e-16_ohm_m2": 53.8, "lowest_plasma_frequency_eV": 1.05, "highest_plasma_frequency_eV": 2.42, "resistivity_times_mean_free_path_along_best_axis_1e-16_ohm_m2": 28.2, "resistivity_times_mean_free_path_along_worst_axis_1e-16_ohm_m2": 122, "spin_polarisation_of_current_percent": 2}, "ground_state": {"method": "r²SCAN", "program": "dft", "energy_above_hull_meV_per_atom": 44, "magnetic_order": "ferromagnetic"}, "notes_on_the_results": {"notes": ["The plasma frequency is 2.42 eV along [10−1], 1.35 along b and 1.05 at 27° from [101], with a root mean square of 1.71.", "The resistivity times λ is 28.2 × 10⁻¹⁶ Ω m² along [10−1], 83.2 along b and 122 at 27° from [101], with a harmonic mean of 53.8.", "The mean plasma frequency is 1.22 eV for the majority spin and 1.20 eV for the minority spin, which add in squares. In these sums the two spins have 0.54 and 0.23 states per eV and atom, with root-mean-square velocities of 2.53 and 3.77 × 10⁵ m/s. With one relaxation time, the current's spin polarisation is 2%, in favour of the majority spin.", "The remaining notes are on the crystal's structure and ground state.", "DFT often gives a metal weak moments that the real one lacks, so this one's may not be real."]}, "run_times": {"this_property": ["r²SCAN single point with band energies, 5 runs (6 atoms, 288 k-points, spin-polarised): from 98 s (bands at 427 k-points) to 2.6 min (bands at 320 k-points) on 16 vCPUs (Intel Xeon), summing to 10 min.", "BoltzTraP2, band interpolation and Boltzmann transport, 3 runs (6 atoms): from 2 s (13 bands, 64 irreducible k-points) to 3 s (17 bands, 427 irreducible k-points) on 4 vCPUs (AMD EPYC), summing to 7 s.", "Together these used 2.7 vCPU-hours."]}}